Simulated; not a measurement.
{"formula": "SrCaAs2", "space_group": "P-62m", "property": "electronic permittivity and Born charges", "method": {"name": "HSE06 perturbation theory, with the ions held, on the structure from r²SCAN+rVV10", "program": "dft", "known_error": "In our tests of HSE06 on 19 crystals without moments, the electronic permittivity was typically 2% from the measured one, and at worst 35% too low."}, "notes": ["HSE06, or a U, can also open a gap in a crystal that is really a metal, and an insulator's response then doesn't apply to it.", "The structure's stability wasn't tested in HSE06."], "caution": "Some of these results are doubtful; see the notes after them.", "values": {"electronic_permittivity": null, "refractive_index": null, "principal_refractive_indices": null, "birefringence": null, "reflectance_below_the_gap": null, "electronic_polarisability_Å3_per_formula_unit": null, "electronic_permittivity_tensor": null, "born_charges_e": null}, "structure": {"cell": {"a": 8.085, "c": 6.009}, "sites": [["Sr", "3f", 0.3139, 0, 0], ["Ca", "3g", 0.6505, 0, 0.5], ["As", "2e", 0, 0, 0.2965], ["As", "4h", "1/3", "2/3", 0.2203]], "relaxed_in": "r²SCAN+rVV10", "starting_structure": "a calculated one from the Open Quantum Materials Database"}, "ground_state": {"method": "r²SCAN+rVV10", "program": "dft", "energy_above_hull_meV_per_atom": 40, "magnetic_order": "none"}, "notes_on_the_results": {"notes": ["The numbers that follow are only as calculated, and are too unsure to count as results. The response to a field didn't converge with the k-points of our usual mesh, and no finer one was run. The DFT code puts the error of ε∞ at 0.77.", "Electronic permittivity ε∞, with the ions held: 6.10 in the plane of a and b and 11.97 along c, with a mean of 8.05. Well below the gap and above the vibrations, the mean gives a refractive index of 2.838, and the birefringence is 0.990, with the higher index for a field along c.", "Born charges in e, as means over directions: Sr +1.84 (principal values +1.57, +1.92 and +2.04), Ca +2.21, As1 −2.03, As2 −2.02.", "The crystal has no gap in r²SCAN+rVV10, and a separate run found one of 0.35 eV in HSE06.", "Where the gap without exact exchange is narrow or closed, as it is here, HSE06's electronic permittivity can be far off.", "The remaining notes are on the crystal's structure and ground state.", "The crystal lies 40 meV per atom above another structure of this formula, one from our own calculations in space group P6_3/mmc.", "The ground state's bands, in r²SCAN+rVV10, touch or overlap only slightly, and that functional can close a real gap."]}, "run_times": {"this_property": ["HSE06 single point (12 atoms, 36 k-points): 45 s on 16 vCPUs (Intel Xeon).", "HSE06 DFPT permittivity and Born charges with their ground state (12 atoms, 36 k-points, 8×8×8 k-mesh for the field's response in a reduced basis, 12-point k-mesh for the exact exchange in that response): 33 min on 32 vCPUs (Intel Xeon).", "Together these used 18 vCPU-hours."]}}